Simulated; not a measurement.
{"material": "amorphous Sc₀.₆Ta₀.₄O₁.₉ on GaN", "family": "amorphous insulators on GaN and silicon carbide", "design": {"channel": "GaN", "host": "Sc", "guest": "Ta", "share": 0.4, "nitrogen": 0}, "what": "one cell of amorphous Sc₀.₆Ta₀.₄O₁.₉", "formula": "Sc22Ta14O68", "method": "Quenched from the melt with the learned potential PET-MAD, which also gave the vibrations, and relaxed with its cell in r²SCAN (our DFT code). The gap with vibrations is from one snapshot, so its difference from the gap at rest is noisy. A gap is at Γ. It passes over one filled level for every 20 anions, and up to as many empty ones that are spread over fewer than ten atoms. The optical permittivity is from r²SCAN in VASP.", "check_against_measurements": {"summary": "Barriers for holes were compared with 18 photoemission values from three groups, mostly of simple oxides on GaN. A change of insulator within one group's values was 0.63 eV off, against 1.03 eV for predicting no change, but among the metal oxides alone it was hardly better than predicting no change. Barriers for electrons failed the same check (1.6 eV off, no better than no change), and oxynitrides, the interface's own dipole and the other properties are unchecked.", "properties": {"barrier for holes": {"bar": "missed, with an error in a change of 0.63 eV, where 0.5 was allowed and predicting no change gives 1.03", "least_change_taken_as_resolved": "0.65 eV"}}, "failed": {"barrier for electrons": "an error in a change of 1.63 eV, against a bar of 0.50 and 1.60 for predicting no change"}}, "known_limit": "Against 12 measured cases on GaN and SiC, ten of this method's conduction edges were within about 0.8 eV, as often high as low. MgO's was about 3 eV too low, and that of an oxide of Al and Ti 1.5 eV too high. So a change in the barrier for electrons between insulators was no better than predicting none.", "caveats": ["By our own rule, a cell is partly crystallised if its cations' strongest Bragg peak is over half a perfect crystal's. Glassy ones have 0.15 to 0.4 of it, and some lie between.", "The hybrid's gaps of these glasses can miss those of real films by about 2 eV either way. Silica's is 9.9 eV against a measured 8.9 (Afanas'ev and Stesmans, 2000), and MgO's barriers on GaN are 2.3 eV for holes and 0.1 for electrons, against a measured 1.2 and 2.8 (Supardan and colleagues, 2019)."], "quench_ps": 13.8, "partly_crystallised": false, "density_g_cm3": 5.42, "optical_permittivity_zz": 4.132, "gap_ev": {"r2scan": 4.168, "hse06": 5.255, "dielectric_dependent_pbe0": 5.951, "dielectric_dependent_pbe0_with_vibrations": 6.022}, "cations": {"Sc": {"anions_around": 5.818, "median_bond_angstrom": 2.107}, "Ta": {"anions_around": 5.714, "median_bond_angstrom": 1.968}}, "largest_force_left_ev_angstrom": 0.051, "structure_from_learned_potential": {"lattice_angstrom": [[11.371, 0.0, 0.0], [0.0, 11.371, 0.0], [0.0, 0.0, 11.371]], "sites_fractional": [["O", 0.8795, 0.0169, 0.6374], ["Sc", 0.6792, 0.4118, 0.8908], ["Sc", 0.7363, 0.0482, 0.2168], ["O", 0.6202, 0.6175, 0.1024], ["Sc", 0.2507, 0.4301, 0.3029], ["O", 0.5324, 0.4007, 0.0147], ["O", 0.6413, 0.5678, 0.7937], ["Sc", 0.9452, 0.101, 0.9284], ["O", 0.5184, 0.1408, 0.9017], ["O", 0.9921, 0.2727, 0.993], ["Sc", 0.4028, 0.187, 0.3158], ["O", 0.0646, 0.1687, 0.5212], ["O", 0.4491, 0.8413, 0.0856], ["O", 0.3286, 0.0462, 0.4426], ["Ta", 0.2408, 0.519, 0.5737], ["Sc", 0.4811, 0.0537, 0.5402], ["O", 0.7965, 0.8382, 0.4842], ["O", 0.7987, 0.2184, 0.5321], ["Sc", 0.0579, 0.0421, 0.6598], ["O", 0.2494, 0.3489, 0.1515], ["O", 0.6973, 0.2901, 0.7584], ["Sc", 0.6158, 0.7844, 0.1655], ["O", 0.3827, 0.1057, 0.1623], ["O", 0.627, 0.09, 0.6623], ["O", 0.73, 0.8057, 0.7329], ["O", 0.9345, 0.6387, 0.4116], ["O", 0.6197, 0.1331, 0.1043], ["O", 0.323, 0.7878, 0.4825], ["O", 0.1176, 0.4238, 0.8718], ["O", 0.9826, 0.4014, 0.6505], ["Ta", 0.1225, 0.74, 0.2159], ["Ta", 0.6476, 0.8038, 0.4254], ["Ta", 0.5504, 0.2945, 0.6709], ["O", 0.7509, 0.3285, 0.0329], ["O", 0.0254, 0.9786, 0.8292], ["O", 0.116, 0.4488, 0.4471], ["O", 0.1624, 0.9167, 0.5774], ["Ta", 0.9783, 0.525, 0.5244], ["O", 0.2013, 0.1266, 0.7174], ["Sc", 0.4562, 0.2317, 0.0513], ["O", 0.1063, 0.6154, 0.5983], ["O", 0.7698, 0.0736, 0.8685], ["O", 0.878, 0.4231, 0.4246], ["O", 0.9105, 0.9757, 0.2762], ["O", 0.3155, 0.9725, 0.9509], ["Ta", 0.4102, 0.8154, 0.9188], ["Sc", 0.178, 0.3186, 0.0028], ["O", 0.9334, 0.2045, 0.7733], ["Ta", 0.0287, 0.0664, 0.202], ["Sc", 0.4556, 0.5803, 0.799], ["Sc", 0.233, 0.223, 0.561], ["O", 0.5112, 0.3114, 0.2373], ["Ta", 0.2255, 0.911, 0.4233], ["Ta", 0.8719, 0.2938, 0.1303], ["O", 0.4116, 0.5326, 0.2244], ["Sc", 0.8996, 0.8056, 0.3511], ["O", 0.6761, 0.4632, 0.2815], ["O", 0.7872, 0.229, 0.2777], ["Ta", 0.976, 0.3713, 0.8119], ["Ta", 0.7207, 0.6563, 0.676], ["O", 0.0882, 0.0452, 0.0464], ["O", 0.4879, 0.4029, 0.7716], ["O", 0.3362, 0.5347, 0.4402], ["O", 0.2883, 0.8274, 0.2717], ["Ta", 0.6422, 0.0402, 0.968], ["Sc", 0.3125, 0.9519, 0.1371], ["O", 0.3345, 0.6141, 0.6747], ["O", 0.8654, 0.5978, 0.6383], ["Sc", 0.6464, 0.304, 0.3718], ["O", 0.8742, 0.109, 0.098], ["O", 0.1682, 0.0149, 0.2756], ["Sc", 0.5855, 0.9037, 0.7161], ["Sc", 0.3695, 0.6742, 0.3336], ["O", 0.0841, 0.8213, 0.3637], ["Sc", 0.149, 0.9082, 0.9237], ["Sc", 0.9403, 0.2567, 0.428], ["Sc", 0.3488, 0.1108, 0.8105], ["O", 0.5579, 0.9115, 0.8949], ["O", 0.4083, 0.6542, 0.9472], ["O", 0.4787, 0.76, 0.7597], ["O", 0.6459, 0.9277, 0.3063], ["Sc", 0.8352, 0.5536, 0.2857], ["O", 0.5855, 0.3677, 0.5342], ["O", 0.1985, 0.6036, 0.2526], ["Ta", 0.7908, 0.1418, 0.6768], ["O", 0.0156, 0.2208, 0.2551], ["O", 0.2918, 0.2863, 0.4017], ["O", 0.4158, 0.1951, 0.6433], ["O", 0.5482, 0.1566, 0.4133], ["Sc", 0.3195, 0.8064, 0.6637], ["O", 0.9191, 0.4406, 0.1787], ["O", 0.2481, 0.3751, 0.6438], ["O", 0.1677, 0.8195, 0.0762], ["O", 0.8516, 0.4575, 0.8645], ["O", 0.7501, 0.7208, 0.2895], ["O", 0.6326, 0.6634, 0.5389], ["O", 0.9666, 0.7074, 0.1937], ["Ta", 0.552, 0.4802, 0.1639], ["O", 0.7034, 0.9241, 0.0795], ["O", 0.4063, 0.9656, 0.6978], ["O", 0.5282, 0.7325, 0.3181], ["O", 0.2566, 0.8015, 0.8292], ["O", 0.3104, 0.2297, 0.9395], ["O", 0.5566, 0.893, 0.5362]]}, "structure_after_r2scan": {"lattice_angstrom": [[11.341, -0.169, 0.099], [-0.169, 11.183, 0.649], [0.099, 0.649, 11.177]], "sites_fractional": [["O", 0.8769, 0.0143, 0.6438], ["Sc", 0.7085, 0.4111, 0.879], ["Sc", 0.7359, 0.0693, 0.2227], ["O", 0.6431, 0.6336, 0.1245], ["Sc", 0.2169, 0.4244, 0.2786], ["O", 0.5496, 0.433, 0.9814], ["O", 0.6613, 0.567, 0.7835], ["Sc", 0.9549, 0.0943, 0.9295], ["O", 0.5266, 0.1554, 0.8752], ["O", 0.0096, 0.2828, 0.9637], ["Sc", 0.4062, 0.1939, 0.3024], ["O", 0.08, 0.1299, 0.5097], ["O", 0.4409, 0.8331, 0.1118], ["O", 0.3325, 0.0484, 0.4532], ["Ta", 0.2435, 0.5071, 0.6201], ["Sc", 0.4902, 0.0628, 0.5429], ["O", 0.7801, 0.8184, 0.5126], ["O", 0.8165, 0.2242, 0.5138], ["Sc", 0.0571, 0.0158, 0.6718], ["O", 0.1981, 0.4041, 0.1128], ["O", 0.7147, 0.2923, 0.7536], ["Sc", 0.6118, 0.7964, 0.1802], ["O", 0.3865, 0.1043, 0.1582], ["O", 0.6348, 0.0942, 0.6628], ["O", 0.7376, 0.8, 0.7434], ["O", 0.9646, 0.647, 0.3301], ["O", 0.6176, 0.1449, 0.0919], ["O", 0.3283, 0.7845, 0.5074], ["O", 0.1308, 0.445, 0.8069], ["O", 0.9597, 0.396, 0.6167], ["Ta", 0.1122, 0.7467, 0.2602], ["Ta", 0.6283, 0.8053, 0.4395], ["Ta", 0.5533, 0.2838, 0.6895], ["O", 0.7781, 0.3099, 0.0138], ["O", 0.0145, 0.955, 0.848], ["O", 0.047, 0.3914, 0.3889], ["O", 0.1724, 0.8945, 0.6127], ["Ta", 0.9643, 0.5106, 0.4724], ["O", 0.1987, 0.1021, 0.7261], ["Sc", 0.4618, 0.2393, 0.0299], ["O", 0.1129, 0.5769, 0.5452], ["O", 0.777, 0.0712, 0.8666], ["O", 0.8163, 0.463, 0.4055], ["O", 0.8956, 0.0144, 0.3296], ["O", 0.3163, 0.9637, 0.9596], ["Ta", 0.4119, 0.799, 0.9477], ["Sc", 0.1851, 0.3417, 0.9651], ["O", 0.9473, 0.1996, 0.7623], ["Ta", 0.0216, 0.0379, 0.2022], ["Sc", 0.4823, 0.5642, 0.8311], ["Sc", 0.2415, 0.2023, 0.5489], ["O", 0.4552, 0.3307, 0.1755], ["Ta", 0.2246, 0.9066, 0.4486], ["Ta", 0.8977, 0.3072, 0.1219], ["O", 0.3967, 0.5391, 0.2355], ["Sc", 0.8932, 0.8209, 0.3734], ["O", 0.6395, 0.4424, 0.2578], ["O", 0.8027, 0.242, 0.2658], ["Ta", 0.9835, 0.3737, 0.7829], ["Ta", 0.7447, 0.6691, 0.6568], ["O", 0.0981, 0.0348, 0.0453], ["O", 0.4835, 0.4012, 0.7613], ["O", 0.3449, 0.5253, 0.4897], ["O", 0.2712, 0.82, 0.2988], ["Ta", 0.6438, 0.048, 0.9665], ["Sc", 0.3034, 0.9542, 0.1459], ["O", 0.33, 0.5998, 0.7258], ["O", 0.8784, 0.6128, 0.5809], ["Sc", 0.6858, 0.3161, 0.3961], ["O", 0.8826, 0.1014, 0.0985], ["O", 0.1688, 0.0103, 0.2822], ["Sc", 0.5956, 0.8977, 0.7328], ["Sc", 0.3596, 0.6579, 0.3587], ["O", 0.0761, 0.8209, 0.4144], ["Sc", 0.1469, 0.8907, 0.9423], ["Sc", 0.9675, 0.2194, 0.4021], ["Sc", 0.3465, 0.1003, 0.8128], ["O", 0.5561, 0.913, 0.913], ["O", 0.4364, 0.6315, 0.996], ["O", 0.4844, 0.7517, 0.7923], ["O", 0.6362, 0.9397, 0.316], ["Sc", 0.7819, 0.5677, 0.2472], ["O", 0.5973, 0.3562, 0.5424], ["O", 0.1879, 0.6017, 0.2952], ["Ta", 0.8012, 0.1468, 0.6725], ["O", 0.0283, 0.213, 0.225], ["O", 0.2848, 0.2845, 0.3795], ["O", 0.4162, 0.1923, 0.6398], ["O", 0.5573, 0.1743, 0.396], ["Sc", 0.3284, 0.7964, 0.6899], ["O", 0.8958, 0.4644, 0.1518], ["O", 0.2209, 0.3436, 0.6315], ["O", 0.1705, 0.7941, 0.101], ["O", 0.8757, 0.4735, 0.834], ["O", 0.7467, 0.7365, 0.3055], ["O", 0.6139, 0.6581, 0.5592], ["O", 0.981, 0.8606, 0.2042], ["Ta", 0.5224, 0.4982, 0.1409], ["O", 0.7052, 0.9373, 0.0916], ["O", 0.4126, 0.9602, 0.7126], ["O", 0.5197, 0.7306, 0.3376], ["O", 0.2634, 0.7806, 0.8656], ["O", 0.3143, 0.2373, 0.9306], ["O", 0.5551, 0.8962, 0.5517]]}, "run_times": ["r²SCAN and HSE06 on the channel's crystal in our DFT code (4 atoms): 11 s on 16 vCPUs (Intel Xeon).", "melt, quench and vibrations of the glass with PET-MAD, 6 runs (104 atoms): 848 to 2,731 s each on 4 vCPUs (AMD EPYC, Intel Xeon).", "r²SCAN relaxation of the glass in our DFT code, 6 runs (104 atoms): 116 to 658 s each on 16 vCPUs (AMD EPYC, Intel Xeon).", "levels of the glass in our DFT code, once with HSE06 and twice with dielectric-dependent PBE0, 6 runs (104 atoms): 251 to 586 s each on 16 vCPUs (AMD EPYC, Intel Xeon).", "melt and quench of the insulator on the channel with PET-MAD, 10 runs (287 atoms): 589 to 1,990 s each on 16 vCPUs (AMD EPYC, Intel Xeon).", "r²SCAN relaxation of the stack in our DFT code, 10 runs (377 atoms): 336 to 905 s each on 16 vCPUs (AMD EPYC, Intel Xeon)."]}